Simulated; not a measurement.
{"formula": "C13H15Cl2NO", "space_group": "P2_1", "property": "relaxed structure and formation energy", "method": {"name": "r²SCAN+rVV10", "program": "dft", "known_error": "On molecular and organic crystals with hydrogen in our tests, none with a Hubbard U, it put 14 formation energies 0.1 eV per atom below their measured enthalpies, and made volumes 5% too small, on average. Its competing phases and elements may have used any of our builds. Put on one zero, their energies agreed within 0.13 meV per atom in nine of ten, but about one magnetic run in fifty ended in another state."}, "notes": ["The hull is built from a list of measured and predicted phases of these elements, in the same method. Most of those were relaxed by a learned potential and then loosely by DFT, which in a few left the potential's cell as it was.", "The formation energy leaves out zero-point energy, which matters with so much hydrogen, and in our tests those of compounds rich in N–H bonds lay 0.06 to 0.19 eV per atom below their measured enthalpies.", "The cohesive energy is relative to free atoms, and not to free molecules.", "An organic compound can lie far above the hull and still keep, since its bonds change only over high barriers.", "The groups are judged by their atoms' distances, and leave out bonds to metals.", "A label such as C1 counts that element's sites, in the structure's order.", "The formation energy is relative to graphite, H₂ molecules, O₂ molecules, N₂ molecules and Cl₂ molecules.", "Our list of phases has no other structure of this formula, so none was compared.", "In a crystal of molecules, the gap in r²SCAN+rVV10 was typically 35 to 45% narrower than by G₀W₀ in our tests."], "values": {"formation_energy_eV_per_atom": -0.145, "energy_above_hull_meV_per_atom": 219, "cohesive_energy_eV_per_atom": 4.69, "band_gap_eV": 4.29, "gap_is_direct": false, "least_direct_gap_eV": 4.39, "density_g_per_cm3": 1.47, "volume_Å3_per_atom": 9.62, "magnetic_order": "none", "covalent_groups_of_non_metals_per_formula_unit": {"C13H15Cl2NO": 1}, "dimensions_of_bonding": 0, "is_polar": true, "nearest_neighbours_Å": {"H–N": 1.02, "C–H": 1.08, "C–O": 1.24, "C–C": 1.39, "C–Cl": 1.76}, "neighbours": {"C1": "1 O at 1.24 Å, 1 N at 1.34 Å (O–C–N 124°) and 1 C at 1.51 Å", "C2, C3, C8, C11 and C12": "1 H at 1.08 to 1.09 Å and 2 C at 1.39 to 1.40 Å (C–C–C 120 to 121°)", "C4": "4 C (3 at 1.51 and 1 at 1.52 Å)", "C5 and C13": "3 H at 1.09 Å and 1 C at 1.51 to 1.52 Å", "C6": "3 C (1 at 1.39, 1 at 1.40 and 1 at 1.52 Å)", "C7": "2 H at 1.08 Å (115° apart) and 2 C at 1.49 and 1.52 Å (C–C–C 60°)", "C9": "1 H at 1.09 Å, 1 N at 1.46 Å and 2 C at 1.52 Å", "C10": "2 C at 1.49 and 1.51 Å (61° apart) and 2 Cl at 1.76 and 1.77 Å", "H1": "1 N at 1.02 Å, facing 1 O at 1.97 Å (N–H···O 166°)", "H2, H3, H4, H5, H6, H7, H8, H9, H10, H11, H12, H13, H14 and H15": "1 C at 1.08 to 1.09 Å", "O": "1 C at 1.24 Å", "N": "1 H at 1.02 Å and 2 C at 1.34 and 1.46 Å (C–N–C 122°)", "Cl1 and Cl2": "1 C at 1.76 to 1.77 Å"}, "lowest_mixture_of_other_formulas": [{"formula": "C", "share_of_atoms": 0.344}, {"formula": "CH4", "space_group": "I-43m", "share_of_atoms": 0.312, "formation_energy_eV_per_atom": -0.258, "structure_is_from": "the Materials Project"}, {"formula": "NH4Cl", "space_group": "P-43m", "share_of_atoms": 0.188, "formation_energy_eV_per_atom": -0.706, "structure_is_from": "the Materials Project"}, {"formula": "(H3O)Cl", "space_group": "R3m", "share_of_atoms": 0.156, "formation_energy_eV_per_atom": -0.969, "structure_is_from": "the Materials Project"}], "energy_above_that_mixture_meV_per_atom": 219}, "structure": {"cell": {"a": 8.294, "b": 5.119, "c": 14.743, "beta": 100.35}, "sites": [["C", "2a", -0.0004, 0, 0.3309], ["C", "2a", 0.152, 0.7793, 0.9081], ["C", "2a", 0.1491, 0.7428, 1.0013], ["C", "2a", 0.1638, 0.0712, 0.3886], ["C", "2a", 0.182, 0.9763, 0.4869], ["C", "2a", 0.2469, 0.6171, 0.8627], ["C", "2a", 0.2542, 0.3156, 0.3674], ["C", "2a", 0.24, 0.5424, 0.0498], ["C", "2a", 0.2571, 0.6579, 0.7621], ["C", "2a", 0.3081, 0.0545, 0.3398], ["C", "2a", 0.3399, 0.4203, 0.9125], ["C", "2a", 0.336, 0.3816, 1.0053], ["C", "2a", 0.3652, 0.8901, 0.7486], ["H", "2a", 0.0581, 0.8856, 0.6912], ["H", "2a", 0.0737, 0.869, 0.0355], ["H", "2a", 0.0803, 0.9357, 0.8708], ["H", "2a", 0.0951, 0.0753, 0.5228], ["H", "2a", 0.1599, 0.7662, 0.4882], ["H", "2a", 0.1979, 0.4452, 0.3126], ["H", "2a", 0.2345, 0.5093, 0.1217], ["H", "2a", 0.3049, 0.0142, 0.5248], ["H", "2a", 0.3074, 0.4806, 0.737], ["H", "2a", 0.3055, 0.0707, 0.7635], ["H", "2a", 0.332, 0.4113, 0.4246], ["H", "2a", 0.3855, 0.8984, 0.6776], ["H", "2a", 0.4169, 0.2958, 0.8787], ["H", "2a", 0.407, 0.2244, 0.0421], ["H", "2a", 0.4834, 0.8751, 0.7945], ["O", "2a", 0.0404, 0.2678, 0.6788], ["N", "2a", 0.0959, 0.6985, 0.7046], ["Cl", "2a", 0.2737, 0.9728, 0.222], ["Cl", "2a", 0.4947, 0.9219, 0.3985]], "relaxed_in": "r²SCAN+rVV10", "before_relaxation": {"source": "a measured one from the Crystallography Open Database", "space_group": "P2_1", "cell": {"a": 8.705, "b": 5.185, "c": 15.168, "beta": 101.69}, "sites": [["C", "2a", 0.0005, 0, 0.3309], ["C", "2a", 0.1519, 0.7717, 0.8997], ["C", "2a", 0.1544, 0.7429, 0.9908], ["C", "2a", 0.1608, 0.0689, 0.3864], ["C", "2a", 0.1816, 0.9779, 0.4829], ["C", "2a", 0.2446, 0.6207, 0.8568], ["C", "2a", 0.2469, 0.309, 0.3656], ["C", "2a", 0.247, 0.5566, 0.0401], ["C", "2a", 0.2497, 0.6536, 0.7588], ["C", "2a", 0.2963, 0.0521, 0.3392], ["C", "2a", 0.3391, 0.436, 0.9072], ["C", "2a", 0.3399, 0.4054, 0.999], ["C", "2a", 0.3547, 0.8792, 0.7436], ["H", "2a", 0.067, 0.8269, 0.692], ["H", "2a", 0.083, 0.8369, 0.02], ["H", "2a", 0.085, 0.9119, 0.868], ["H", "2a", 0.113, 0.0379, 0.509], ["H", "2a", 0.161, 0.7949, 0.484], ["H", "2a", 0.205, 0.4229, 0.323], ["H", "2a", 0.248, 0.5379, 0.106], ["H", "2a", 0.278, 0.0469, 0.517], ["H", "2a", 0.284, 0.4849, 0.735], ["H", "2a", 0.307, 0.0329, 0.758], ["H", "2a", 0.309, 0.3919, 0.417], ["H", "2a", 0.363, 0.9009, 0.677], ["H", "2a", 0.402, 0.3379, 0.875], ["H", "2a", 0.407, 0.2979, 0.027], ["H", "2a", 0.457, 0.8619, 0.785], ["O", "2a", 0.0369, 0.2725, 0.6793], ["N", "2a", 0.093, 0.6944, 0.7024], ["Cl", "2a", 0.2601, 0.9729, 0.2248], ["Cl", "2a", 0.4758, 0.9179, 0.3957]]}}, "measured": ["The calculation began from the structure of COD 4112525 (Journal of the American Chemical Society, 2004, doi:10.1021/ja0319442)."], "notes_on_the_results": {"notes": ["DFT reaches this structure both by itself and after a learned potential has taken the relaxation's first steps. No distortion of lower symmetry was looked for, except any that an order of spins or orbitals brings, so the crystal may be unstable against one.", "Its volume ends 8% smaller than in the measured structure from which it began. The calculation leaves out thermal and zero-point expansion.", "The strongest bonds, judged by their lengths, form separate C₁₃H₁₅ONCl₂ groups, and the shortest contact between those is H–O at 1.97 Å. Between atoms other than H it is O–N at 2.96 Å.", "No moments survive from a start with parallel spins.", "The band gap is indirect, from the zone-boundary point k = (0, 0.5, 0.5) to a point near k = (0.33, 0, −0.5). The least direct gap lies at a point near k = (0.33, 0, −0.5). Here k is in the reciprocal axes of the conventional cell."]}, "run_times": {"relaxation_and_ground_state": ["The learned potential PET-MAD, first guess at the structure, which DFT may not use (64 atoms): 49 s on 4 vCPUs (AMD EPYC).", "r²SCAN+rVV10 single point, 2 runs (64 atoms, 18 k-points, spin-polarised): 22 to 24 s each on 16 vCPUs (AMD EPYC).", "r²SCAN+rVV10 relaxation, 4 runs (64 atoms): from 13 s (18 k-points, 2 steps) to 47 s (18 k-points, 14 steps) on 16 vCPUs (AMD EPYC), summing to 1.9 min.", "r²SCAN+rVV10 single point with band energies, 2 runs (64 atoms, 18 k-points): 19 s (bands at 17 k-points) and 26 s (bands at 43 k-points) on 16 vCPUs (AMD EPYC).", "Together these used 58 vCPU-minutes."]}}